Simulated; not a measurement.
{"formula": "Na6Pb3P4S16", "space_group": "R3m", "property": "surface energy and band edges", "of": {"face": "(1 0 -1 0)", "terminations": ["2 Na, with 2 Pb at 0.49 Å beneath it as cut", "Pb, with 2 S at 0.14 Å beneath it as cut"]}, "method": {"name": "r²SCAN on a slab", "program": "dft"}, "notes": ["The cut breaks 8.3 Na–S (2.95 to 3.21 Å), 5.0 Pb–S (2.87 to 3.24 Å) and 1.7 P–S (2.06 Å) bonds per nm², for the two new faces together.", "The slab's two sides differ, so its energy and stress are their means, and any pair of numbers is in the order of the terminations.", "The slab is bare and stoichiometric. A learned potential (PET-OMat) chose its cut.", "The values leave out spin–orbit coupling.", "The remaining notes are on the crystal's structure and ground state.", "The gap in r²SCAN is typically 20 to 30% too narrow, by our tests.", "With spin–orbit coupling a gap in r²SCAN is usually too narrow, so it needn't be nearer the real one than the gap without."], "caution": "Some of these results are doubtful; see the notes after them.", "values": {"mean_surface_energy_J_per_m2": null, "ionisation_energy_eV": null, "electron_affinity_eV": null}, "structure": {"cell": {"a": 19.495, "c": 6.202}, "sites": [["Na", "18c", 0.0207, 0.2365, 0], ["Pb", "9b", 0.2448, 0.7552, 0.1314], ["P", "3a", 0, 0, 0.7834], ["P", "9b", 0.1581, 0.8419, 0.4397], ["S", "3a", 0, 0, 0.4536], ["S", "9b", 0.0991, 0.9009, 0.3648], ["S", "9b", 0.169, 0.831, 0.7642], ["S", "9b", 0.2755, 0.7245, 0.5563], ["S", "18c", 0.0973, 0.3661, 0.3007]], "relaxed_in": "r²SCAN", "starting_structure": "a measured one from the Crystallography Open Database", "slab": {"atoms": 87, "thickness_A": 16.9, "surface_cell": {"a": 6.2, "b": 19.5, "gamma": 90.0}}}, "ground_state": {"method": "r²SCAN", "program": "dft", "energy_above_hull_meV_per_atom": 0, "magnetic_order": "none"}, "notes_on_the_results": {"notes": ["As cut, the slab has an electric field inside, from a polar cut or from charge that passes between its sides, and it wasn't relaxed. Another termination of this face needn't have one. Such a field tilts a slab's levels, and makes its energy depend on its thickness. So its figures are unreliable, and none is given as a value."], "on_the_method": {"known_error": "None applies, since it gives no value."}}, "run_times": {"this_property": ["The learned potential PET-OMat, first guess at the structure, which DFT may not use (29 atoms): 10 s on 4 vCPUs (AMD EPYC).", "The learned potential PET-OMat, screening and relaxations of candidate slabs, 6 runs (at most 128 atoms): from 92 s (1 face) to 9.7 min (12 faces) on 16 vCPUs, summing to 25 min.", "r²SCAN single point, 25 runs: from 18 s (58 atoms, 12 k-points) to 13 min (174 atoms, 25 k-points, cell with vacuum) on 16 vCPUs (AMD EPYC), summing to 66 min.", "r²SCAN single point, 5 runs (29 atoms): from 27 s (20 k-points) to 59 s (40 k-points) on 4 vCPUs (AMD EPYC), summing to 3.1 min.", "r²SCAN relaxation in a fixed cell (87 atoms, 4 k-points, cell with vacuum, 14 steps): 3.1 min on 16 vCPUs (AMD EPYC).", "r²SCAN single point with band energies (29 atoms, 16 k-points, bands at 1 k-point): 18 s on 4 vCPUs (AMD EPYC).", "HSE06 single point with band energies (29 atoms, 16 k-points, bands at 1 k-point): 49 s on 32 vCPUs (AMD EPYC).", "Together these used 26 vCPU-hours.", "These runs were for 10 cuts of its faces together."]}}